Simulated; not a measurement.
{"material": "amorphous Zr₇₉Si₂₁ oxide", "family": "optical oxide films and glasses", "design": {"base": "Zr", "second": "Si", "second_percent": 21, "third": null, "third_percent": 0, "fourth": null, "fourth_percent": 0}, "nominal_atomic_percent": {"O": 66.67, "Si": 7.0, "Zr": 26.33}, "method": "One cell of this glass, which learned potentials quenched from the melt and DFT then relaxed. One cell's values scatter about the glass's. Springs kept the hot anions from pairing. So fast a quench leaves more disorder than a real glass has, and the composition may really crystallise or unmix. VASP then calculated the cells in r²SCAN+rVV10 at one k-point, without spin. A cell counts as relaxed if no force is over 0.15 eV/Å. A learned potential proposes how the ions follow a strain or a field, and directions in which it slides are pinned. That can leave one cell's modulus a fifth too high. The moduli are Voigt's averages, an upper bound. Neighbours are counted within 1.32 times the cation's usual distance to its three nearest anions, and their means are over the cations. The mean bond length averages each kind of bond's median. The formation energy is from the elements' crystals and molecules, whose runs had their own cutoff and k-meshes, with no correction. The electrons' responses are plain r²SCAN's. The spectrum is of independent electrons on a finer mesh, with the empty bands raised by HSE06's shift. Tauc's line is fitted where α is 30,000 to 200,000 per cm, and no gap is given where it ends well below the cells' lowest transitions. The index is at 633 nm, from ε∞ in a finite field, with that spectrum's dispersion.", "check_against_measurements": {"summary": "Against measurements on dense films and bulk glasses of oxides and oxynitrides, this method's mean error, and its root-mean-square error in a change, were: density 1% low and 5% (45 cases); Young's modulus 18% low and 21% (29 cases); index 1% high and 3% (34 cases); dielectric constant κ 3% low and 37% (76 cases); Tauc gap 13% low and 23% (31 cases, and 1 with no value). Over amorphous materials of all sorts, they were 1% high and 2% for 50 bond lengths, and 1% high and 13% for 53 coordination numbers. No formation energy or thermal conductivity was compared.", "properties": {"density": {"bar": "met", "least_change_taken_as_resolved": "12%"}, "Young's modulus": {"bar": "missed, with an error in a change of 21% (23% among films), against a bar of 11% and 64% for predicting no change", "least_change_taken_as_resolved": "26%"}, "refractive index": {"bar": "missed, with an error in a change of 4.1% among films, against a bar of 3.5% and 19% for predicting no change", "least_change_taken_as_resolved": "7%"}, "dielectric constant κ": {"bar": "missed, with an error in a change of 37% (45% among films), against a bar of 15% and 90% for predicting no change", "least_change_taken_as_resolved": "57%"}, "Tauc gap": {"bar": "missed, with an error in a change of 23%, against a bar of 9% and 39% for predicting no change", "least_change_taken_as_resolved": "26%"}, "mean bond length": {"bar": "missed, with an error in a change of 2.7% among films, against a bar of 2% and 22% for predicting no change", "least_change_taken_as_resolved": "4%"}, "mean coordination number": {"bar": "missed, with an error in a change of 13% (15% among films), against a bar of 10% and 69% for predicting no change", "least_change_taken_as_resolved": "17%"}}}, "known_limit": "In the comparison with measurements, five of nine films with much La or Zr had a calculated κ of 1.6 to 1.8 times the measured one, though two of LaLuO₃ had a third too little. So a rise in κ that comes from adding either may not be real.", "atoms_in_the_cell": {"O": 66, "Si": 7, "Zr": 26}, "density_g_per_cm3": 4.887, "youngs_modulus_gpa": 126.296, "mean_coordination": 5.879, "mean_bond_length_angstrom": 2.066, "formation_energy_ev_per_atom": -3.498, "static_dielectric_constant": 19.118, "refractive_index": 2.068, "tauc_gap_ev": 5.313, "bulk_modulus_gpa": 99.971, "shear_modulus_gpa": 48.973, "electronic_dielectric_constant": 4.142, "hse06_gap_between_levels_at_gamma_ev": 5.263, "failures": [], "structure_from_the_learned_potential": {"cubic_cell_side_angstrom": 10.749, "positions_angstrom": {"O": [[7.295, 0.582, 5.645], [9.011, 6.103, 9.652], [5.84, 5.022, 10.068], [2.238, 8.245, 8.481], [3.885, 2.637, 3.455], [0.161, 4.879, 8.21], [1.221, 9.505, 4.786], [3.229, 1.277, 9.568], [6.385, 0.929, 9.659], [7.044, 7.775, 9.582], [7.88, 2.467, 2.889], [6.065, 2.781, 5.048], [3.173, 0.127, 1.352], [7.533, 9.006, 7.059], [7.793, 6.73, 3.781], [3.503, 1.828, 6.346], [7.792, 4.339, 0.607], [6.089, 7.212, 1.564], [8.843, 3.432, 9.005], [6.244, 10.226, 1.045], [4.737, 8.99, 3.083], [10.318, 0.584, 9.62], [5.571, 4.849, 2.622], [3.396, 6.492, 3.9], [2.626, 4.439, 6.834], [1.629, 0.955, 3.523], [7.239, 9.191, 3.24], [1.035, 2.431, 6.713], [8.24, 0.568, 8.107], [1.296, 9.695, 10.35], [8.327, 1.837, 0.241], [9.458, 4.748, 2.88], [8.791, 7.503, 1.517], [1.111, 3.823, 4.318], [1.022, 6.942, 0.081], [3.385, 4.064, 9.414], [5.448, 2.429, 0.779], [5.373, 5.741, 5.25], [2.232, 10.578, 7.479], [10.283, 8.119, 7.123], [5.529, 10.691, 7.178], [9.598, 8.743, 3.783], [0.899, 9.521, 2.085], [9.579, 8.868, 9.616], [7.722, 5.926, 7.213], [9.882, 5.921, 5.233], [1.023, 2.502, 9.173], [2.876, 7.846, 1.817], [10.649, 0.159, 6.937], [7.794, 4.391, 4.873], [2.265, 5.176, 1.934], [10.562, 4.357, 0.056], [6.152, 3.26, 8.015], [5.707, 0.651, 3.335], [1.524, 6.469, 5.892], [9.882, 1.12, 4.478], [4.311, 9.405, 9.73], [4.079, 8.058, 6.405], [9.239, 10.142, 1.269], [9.373, 3.064, 6.378], [3.526, 6.317, 10.153], [2.118, 2.96, 0.814], [3.494, 10.552, 4.89], [4.801, 5.685, 7.761], [0.835, 7.037, 3.273], [0.021, 1.752, 1.625]], "Si": [[8.361, 8.083, 2.996], [8.781, 5.421, 4.164], [7.211, 10.56, 7.082], [9.788, 4.718, 9.362], [5.969, 9.956, 2.617], [2.254, 6.615, 2.72], [4.466, 5.3, 9.282]], "Zr": [[7.228, 6.392, 0.211], [6.468, 4.616, 6.558], [10.1, 1.897, 7.932], [2.059, 2.894, 2.882], [10.354, 0.082, 2.881], [2.813, 8.228, 10.469], [8.236, 0.028, 10.295], [9.215, 3.285, 1.518], [6.85, 3.011, 9.908], [3.848, 9.45, 7.709], [5.419, 6.643, 3.327], [0.626, 4.538, 6.136], [8.268, 2.249, 4.916], [1.836, 4.845, 10.733], [10.501, 8.43, 0.676], [5.077, 1.034, 5.354], [4.744, 0.579, 0.011], [5.763, 2.912, 2.748], [2.778, 9.82, 3.06], [3.545, 6.193, 6.098], [1.364, 1.16, 10.678], [2.731, 2.675, 7.973], [1.597, 0.649, 5.665], [0.208, 7.801, 5.123], [8.413, 7.536, 8.117], [0.479, 9.497, 8.324]]}}, "structure_relaxed_by_dft": {"cubic_cell_side_angstrom": 10.719, "positions_angstrom": {"O": [[7.285, 0.584, 5.614], [8.996, 6.111, 9.669], [5.843, 4.998, 10.036], [2.215, 8.233, 8.417], [3.904, 2.64, 3.44], [0.201, 4.891, 8.252], [1.151, 9.524, 4.724], [3.211, 1.245, 9.528], [6.353, 0.91, 9.614], [7.013, 7.766, 9.588], [7.89, 2.417, 2.895], [6.061, 2.788, 5.018], [3.175, 0.107, 1.347], [7.476, 8.988, 7.045], [7.782, 6.715, 3.767], [3.461, 1.863, 6.271], [7.758, 4.301, 0.639], [6.157, 7.248, 1.61], [8.816, 3.442, 9.004], [6.25, 10.179, 1.027], [4.724, 8.959, 3.075], [10.294, 0.558, 9.613], [5.54, 4.865, 2.59], [3.368, 6.45, 3.882], [2.611, 4.429, 6.835], [1.651, 0.965, 3.484], [7.227, 9.193, 3.259], [0.996, 2.447, 6.735], [8.204, 0.575, 8.101], [1.301, 9.642, 10.318], [8.301, 1.803, 0.243], [9.458, 4.731, 2.853], [8.79, 7.471, 1.511], [1.106, 3.799, 4.338], [1.027, 6.895, 0.058], [3.409, 4.011, 9.375], [5.431, 2.414, 0.769], [5.392, 5.754, 5.229], [2.18, 10.601, 7.442], [10.236, 8.109, 7.104], [5.49, 10.699, 7.141], [9.566, 8.731, 3.766], [0.906, 9.494, 2.059], [9.528, 8.844, 9.598], [7.75, 5.884, 7.221], [9.862, 5.911, 5.21], [1.02, 2.507, 9.192], [2.878, 7.798, 1.783], [10.566, 0.178, 6.924], [7.79, 4.373, 4.831], [2.225, 5.138, 1.916], [10.522, 4.33, 0.089], [6.129, 3.236, 7.985], [5.671, 0.659, 3.298], [1.517, 6.468, 5.883], [9.961, 1.153, 4.519], [4.291, 9.384, 9.656], [4.056, 8.042, 6.354], [9.202, 10.094, 1.305], [9.32, 3.087, 6.403], [3.526, 6.281, 10.096], [2.143, 2.931, 0.809], [3.458, 10.503, 4.901], [4.808, 5.659, 7.72], [0.82, 7.041, 3.245], [0.028, 1.729, 1.626]], "Si": [[8.327, 8.07, 2.97], [8.772, 5.41, 4.129], [7.171, 10.553, 7.061], [9.764, 4.724, 9.37], [5.956, 9.928, 2.603], [2.234, 6.579, 2.694], [4.47, 5.259, 9.238]], "Zr": [[7.221, 6.361, 0.234], [6.475, 4.596, 6.528], [10.049, 1.9, 7.963], [2.074, 2.916, 2.868], [10.332, 0.037, 2.918], [2.827, 8.187, 10.401], [8.18, 10.69, 10.304], [9.211, 3.238, 1.511], [6.829, 2.982, 9.881], [3.805, 9.46, 7.629], [5.4, 6.657, 3.334], [0.619, 4.532, 6.143], [8.281, 2.244, 4.918], [1.823, 4.789, 10.656], [10.496, 8.372, 0.677], [5.034, 1.058, 5.31], [4.724, 0.565, 10.715], [5.781, 2.931, 2.723], [2.768, 9.789, 3.063], [3.533, 6.165, 6.077], [1.352, 1.125, 10.68], [2.724, 2.63, 7.953], [1.505, 0.698, 5.62], [0.196, 7.784, 5.126], [8.373, 7.535, 8.106], [0.461, 9.495, 8.302]]}}, "run_times": ["melt and quench on the learned potential PET-MAD-S 1.6 (with VASP's single points, to correct its pressure), 6 runs (99 to 102 atoms): 4,389 to 5,140 s each on 4 vCPUs (AMD EPYC).", "r²SCAN+rVV10 relaxation in VASP, 6 runs (99 to 102 atoms): 283 to 779 s each on 16 vCPUs (AMD EPYC, Intel Xeon).", "r²SCAN response to a field in VASP, 4 runs (99 to 102 atoms): 1,019 to 2,100 s each on 16 vCPUs (AMD EPYC, Intel Xeon).", "r²SCAN+rVV10 force constants in VASP, 4 runs (99 to 102 atoms): 545 to 662 s each on 16 vCPUs (AMD EPYC).", "r²SCAN+rVV10 elastic constants in VASP, 6 runs (99 to 102 atoms): 671 to 1,063 s each on 16 vCPUs (AMD EPYC, Intel Xeon).", "HSE06 levels in VASP, 4 runs (99 to 102 atoms): 250 to 299 s each on 16 vCPUs (AMD EPYC).", "r²SCAN optical spectrum in VASP, 4 runs (99 to 102 atoms): 517 to 1,470 s each on 16 vCPUs (AMD EPYC)."]}